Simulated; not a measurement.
{"formula": "AgZnAlF6", "space_group": "P-31c", "property": "point defect", "of": {"defect": "In on Zn's site"}, "method": {"name": "r²SCAN supercell at one k-point, searched from several starting structures in PBEsol, relaxed in VASP, given its energies by single points in our DFT code, corrected for its size, and set against HSE06's band edges", "program": "VASP 6.6.1 for the supercells' structures, with our DFT code for their energies, our DFT code for the band edges and the permittivity, and pydefect 0.10.1 for the correction", "known_error": "Twenty donors' levels were 0.15 eV from measured ones on average, but the seven deeper than 0.1 eV were 0.4 off and the worst 1.4; formation energies were 0.5 eV off for Schottky and Frenkel pairs, nearly all in halides, and a like calculation of neutral oxygen vacancies was 0.8 eV off. All those tests but the oxygen vacancies' had VASP's energies for the supercells, and not our DFT code's. The cells weren't relaxed again in our DFT code, which would usually change the energies only slightly. A capture's relaxation and emission peak are more sensitive to that."}, "notes": ["Charges from +1 to −1 were calculated, in a supercell of 72 atoms whose images lie 10.2 Å apart. There, at one mean-value k-point, away from Γ, VASP relaxed eleven defect structures with PBEsol, and then, with r²SCAN, the best at each charge that the defect held. A relaxation stops, often at its first step in the second functional, once it is predicted to gain under 4 meV more in the first or 8 meV in the second, and that gain is counted. One that runs out of steps may have up to 50 meV left. The size correction (after Kumagai and Oba) uses a static permittivity of 5.9 to 6.0 by axis.", "The remaining notes are on the crystal's structure and ground state.", "r²SCAN puts Cu's and Ag's filled d levels too high, so such a compound's gap is typically 1 to 2 eV too narrow, and can close."], "caution": "Some of these results are doubtful; see the notes after them.", "structure": {"cell": {"a": 5.159, "c": 10.248}, "sites": [["Ag", "2b", 0, 0, 0], ["Zn", "2c", "1/3", "2/3", 0.25], ["Al", "2d", "2/3", "1/3", 0.25], ["F", "12i", 0.0313, 0.3894, 0.6501]], "relaxed_in": "r²SCAN", "starting_structure": "a calculated one from the Alexandria database"}, "values": {"host_band_gap_eV": 4.65, "stable_charges": [1, -1], "further_charges_may_be_stable": true, "transition_levels": [{"charges": "+1/-1", "above_valence_band_eV": 3.25, "below_conduction_band_eV": 1.4}], "formation_energy_with_fermi_level_at_valence_band_top_eV": {"+1": -0.72, "0": 2.56, "-1": 5.78}, "formation_energy_with_fermi_level_in_mid_gap_eV": 1.61, "growth_for_these_energies": {"favours_the_defect": "most", "chemical_potentials_from_elements_at_0_K_eV": {"In": -4.21, "Zn": -3.1}, "in_equilibrium_with": ["the phases into which the crystal would decompose, in its place", "solid ZnF₂ from the Materials Project", "solid Ag₂AlF₅ from Alexandria", "solid Ag₂F from the Materials Project", "solid InAlF₆ from Alexandria"]}, "capture_of_a_carrier": {"charge_before": -1, "captures": "hole", "zero_phonon_line_eV": 3.21, "relaxation_energy_eV": 1.52, "mean_phonon_energy_meV": 33, "huang_rhys_factor": 46.8, "classical_barrier_to_nonradiative_capture_eV": 0.47, "emission_peak_if_radiative_eV": 1.69, "emission_width_at_300_K_eV": 0.7}}, "ground_state": {"method": "r²SCAN", "program": "our DFT code", "energy_above_hull_meV_per_atom": 32, "magnetic_order": "none"}, "notes_on_the_results": {"notes": ["Aligned by the mean electrostatic potential, HSE06's valence-band top lies 1.14 eV below r²SCAN's, and its conduction-band bottom 0.56 eV above r²SCAN's, whose gap is 2.94 eV with the supercell's settings. Unless it is said below, a deep level stays put while those edges move, so its depth changes by that edge's shift.", "The formation energies and levels are from single points in our DFT code with r²SCAN, at the same k-point, on the structures that VASP relaxed: the perfect cell's and the defect's at charges of +1, 0 and −1. The elements' energies are our DFT code's too, as the chemical potentials are. The structures, the spins, the orbitals that decide which states count and the relaxation that follows a capture are VASP's. So are r²SCAN's own gap and band edges above, and the energy by which the perfect crystal traps a carrier, which therefore compares only roughly with the energies here.", "The level (+1/−1) takes more than one electron at once, but there the charge 0 lies 0.03 eV higher, so near that a negative U isn't shown.", "At a charge of +1, it has 6 F at 2.07 Å, where Zn had 6 F at 2.03 Å. At a charge of −1, it has 6 F at 2.39 to 2.56 Å, where Zn had 6 F at 2.03 Å, and lies 1.2 Å off the site, and 4 F atoms have moved 0.6 to 0.8 Å off their sites.", "These energies put the crystal 32 meV per atom above its competing phases of other formulas, so it is taken as level with them, which narrows the chemical potentials' range or fixes them.", "At a charge of −1 the defect can capture a hole from the valence-band top, which frees 3.21 eV. The atoms then move, by 9.0 amu^½ Å in mass-weighted distance, and give 1.52 eV to phonons, so the emission peaks at 1.69 eV. Of that relaxation, 0.51 eV is the correction for the cell's size, mostly for the ions' polarisation beyond it. The motion and its forces are only those within the cell. By the forces that set off that motion, the phonons' mean energy is 33 meV, and so the Huang–Rhys factor is 47. That makes the band 0.52 eV wide at half its height in the cold, and 0.70 eV at 300 K. The two states' parabolas cross 0.47 eV up, which is the classical barrier to capture without light. Any error in HSE06's gap passes into these energies. This capture is at the level (0/−1), 3.21 eV above the valence-band top and 1.43 eV below the conduction-band bottom. That isn't among the levels above, since the state at a charge of 0 misses being stable by 0.03 eV where it comes nearest. In that state, with one unpaired electron and 59% of the atoms' spin on one In, it has 6 F at 2.26 Å, where Zn had 6 F at 2.03 Å, and lies 0.7 Å off the site. Stiff modes rule the phonons' mean energy, so the Huang–Rhys factor is a lower bound. The hole is taken from its band's edge, though by this method it first traps itself in this crystal, by 1.38 eV, which would lower the zero-phonon line by as much. In our tests in GaN, this method's emission peaks were 0.15 to 0.9 eV too low.", "F₂ is taken as no richer than at 1000 K and 1 bar, and all else is at 0 K. With the Fermi level less than 0.72 eV above the valence-band top its energy is below zero, so it would form until it had pushed the Fermi level back.", "Only the nearest neighbours are listed, so longer bonds may be left out. HSE06 often makes so wide a gap too narrow, by a few tenths of an eV or, in the widest, by over 2 eV, so levels may lie further from one edge or both than is given, and one just inside the true gap may be missed. The edges' error also passes into the formation energies of charged states, and of those with a shallow or localised carrier."]}, "run_times": {"this_property": ["Our DFT code, r²SCAN single point, 2 runs (18 atoms): 7 s (48 k-points) and 13 s (196 k-points) on 4 vCPUs (AMD EPYC).", "Our DFT code, HSE06 single point with band energies (18 atoms, 32 k-points, bands at 2 k-points): 34 s on 16 vCPUs (Intel Xeon).", "Our DFT code, r²SCAN single point with band energies (18 atoms, 108 k-points, bands at 4 k-points): 12 s on 4 vCPUs (AMD EPYC).", "Our DFT code, r²SCAN DFPT Γ-point phonons, permittivity and Born charges with their ground state (18 atoms, 48 k-points, further k-points of its own for the field's response): 45 s on 16 vCPUs (AMD EPYC).", "pydefect, finite-size charge corrections, 11 runs: 2 to 3 s each on 4 vCPUs (AMD EPYC), summing to 32 s.", "Our DFT code, r²SCAN single point, 4 runs (72 atoms, 1 k-point): from 18 s to 1.7 min (spin-polarised) on 4 vCPUs (Intel Xeon), summing to 3.8 min.", "Its runs, timed or not, include those on the perfect crystal, and any on an element, but not those behind its hull of competing phases."]}}